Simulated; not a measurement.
{"formula": "TiCo3", "space_group": "Pm-3m", "property": "magnetic ground state among collinear orders", "method": {"name": "r²SCAN", "program": "dft", "known_error": "On metals of V to Ni other than oxides and halides in our tests, it told rightly whether a magnet has a net moment or is an antiferromagnet in 82 of 96, made strong magnets' net moments 14% too large on average, and gave moments to 13 of 22 that have no magnetic order."}, "notes": ["The moments are spins alone, and a site's is that within a sphere whose radius is about 0.4 of its atom's shortest bond.", "Moments that are too large can reverse the polarisation's sign, as they do in iron.", "r²SCAN puts the magnetic metals Cr, Fe and Co too low in energy beside many of their compounds, so one that has been made can seem unstable, most of all where that element is among its competing phases.", "In our tests r²SCAN made most magnetic metals' net moments too large, a few by over half. A weak moment can be several times too large, and even a large one may not be real."], "caution": "Some of these results are doubtful; see the notes after them.", "structure": {"cell": {"a": 3.587}, "sites": [["Ti", "1a", 0, 0, 0], ["Co", "3c", 0, 0.5, 0.5]], "relaxed_in": "r²SCAN", "starting_structure": "a measured one from the Crystallography Open Database"}, "values": {"magnetic_order": "ferrimagnetic", "kind_of_order_is_decided_in_this_method": true, "net_moment_μB_per_formula_unit": 2.83, "magnetisation_T": 0.71, "site_moments_μB": {"Ti": -0.64, "Co": 1.33}, "spin_polarisation_at_fermi_level_percent": -93, "list_of_orders": [{"order": "the ground state's order (spins opposed in all of the Co–Ti pairs at 2.54 Å and none of the Co–Co pairs at 2.54 Å)", "energy_meV_per_magnetic_atom": 0}, {"order": "spins opposed in 1/3 of the Co–Co pairs at 2.54 Å (no moment on Ti and 0.4 to 1.2 μB on Co)", "energy_meV_per_magnetic_atom": 93}, {"order": "spins opposed in 2/3 of the Co–Co pairs at 2.54 Å (0.1 μB on Ti)", "energy_meV_per_magnetic_atom": 112}]}, "ground_state": {"method": "r²SCAN", "program": "dft", "energy_above_hull_meV_per_atom": 44}, "notes_on_the_results": {"notes": ["By their coarse meshes of k-points, the list's energies can be several meV off.", "The polarisation is averaged over about 0.1 eV, and is negative since it favours the minority spin.", "Learned potentials relaxed some other structures of this formula and put them higher, and DFT didn't calculate them, so one may still be lower.", "This is the lowest state found from nine collinear starts. The list's distances and energies, per Co, are from rougher runs with fewer k-points, on the structure relaxed from parallel spins. Some spins of a parallel start turned over by themselves, so there is no relaxed parallel state to compare with. The list leaves out further states, from +124 up."]}}